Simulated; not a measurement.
{"material": "amorphous SiO₂/largely crystalline HfO₂ with an oxide layer of Th, at 10.9×10¹⁴ cations/cm²", "family": "thinner and thicker dipole layers between amorphous silica and largely crystalline hafnia", "design": {"dopant": "Th", "codopant": null, "share": 50, "cations": 12}, "added_cations_1e14_per_cm2": {"Th": 10.88}, "method": "Learned potentials made this structure. NEP89 quenched the two films, and PET-MAD relaxed them, and then, with every mass set to 25 u, melted the middle of the stack at 5000 K, held it at 3200 K for 4.5 ps, cooled it to 1400 K in 9 ps and then to 100 K, and relaxed it. r²SCAN at 500 eV (PAW, Γ point, dipole correction) then relaxed it for up to 12 steps, towards 0.12 eV/Å. Atoms tagged 0 stayed where the potentials put them, and those tagged 2 moved as one body. The undoped stacks' and crystalline oxides' values were calculated beforehand in the DFT code, with the same PAW files. A threshold shift is the vacuum step of a blank, which is the same stack with a layer of HfO₂, less this stack's. The blank's layer has as many cations as this one. What HSE06 adds to the blank is taken from a blank with eight. No cell was tested for whether bonds still join the silica to the hafnia.", "check_against_measurements": "At this dose the method failed its check. With La, Al and Y, mean shifts from the blank were 0.37 V off, where predicting no shift gives 0.29, though the three came out in the measured order. From the stack with no layer, which wasn't the check's zero, they were 0.20 V off. The measured values were interpolated or scaled from other doses, and the other elements and quantities are unchecked at this one. No measured shift was compared for Th.", "limits": "There is no silicon channel, gate metal or fixed charge, and the layer was put at the interface by hand. The potentials have no explicit long-range electrostatics. PET-MAD's energies favour large dipoles more than r²SCAN's do, so it probably exaggerates differences between layers. The slab's free faces can set its gap. The melt's height is fixed by an assumed volume for each oxide, which the added thickness mostly repeats.", "note": "This is one small glass. Its step scatters from glass to glass by 0.6 to 1.2 V, depending on the layer, so only the mean of many is a prediction. A state's shares are as the DFT code divides it among the atoms, and another division would give other shares.", "zero_of_the_shifts": "The blank only adds HfO₂ to HfO₂, which should shift nothing, yet its vacuum step lies 0.41 ± 0.05 V from that of the stack with no layer, for an unknown cause. So the zero of these shifts is unsure by about that much, and those from the blank were mostly more negative than the measured ones.", "threshold_shift_of_all_cells_V": {"mean": -0.515, "standard_error": 0.069, "cells": 127, "mean_from_the_stack_with_no_layer": -0.105}, "r2SCAN": {"vacuum_step_hafnia_less_silica_eV": 0.963, "slab_gap_eV": 2.746, "highest_filled_state_shares": {"O": 0.95, "Si": 0.0, "Hf": 0.04, "Th": 0.0}, "lowest_empty_state_shares": {"O": 0.59, "Si": 0.38, "Hf": 0.0, "Th": 0.03}, "threshold_shift_V": -2.741, "largest_force_left_eV_per_angstrom": 0.118, "dopants": {"Th": {"effective_coordination_number": 5.8, "oxygen_bond_angstrom": 2.346, "share_of_its_oxygens_on_Si": 0.38, "share_of_its_oxygens_on_Hf": 0.43}}, "Si_O_Si_bridges": 40, "oxygens_on_one_Si": 15, "O_O_bonds": 0}, "structure_from_the_learned_potentials": {"cell_angstrom": [10.5, 10.5, 31.0], "elements": "O O O Si O O Si Si O O O O O O Si O O Si Si O O O Si O O Si Si Si Si O O O Si Si O O O O O O O O O Si O Si O O O O O O Si Si Si O Si O Si O Si O O Si O Si Si O O O O O O O Hf O O O Hf O O O Hf O O O O Hf Hf Hf O Hf Hf Hf O Hf Hf O Hf O Hf Hf O O O Hf Hf O O O O O Hf O O O Hf O O O Hf Hf O Hf O Hf Hf O O O O O O O O O Hf O O O O O O O Th O Th Th Th O O Th O O O O Th O Th O O O Th O O Th Th O O O O O O O Th O Th O O O", "tags": "001010111011001110000110000011110101011110001100110011000111111100001100212122211211121222112121112111212212211112122212222121111112221122221212111111111111111111111111111111111111", "positions_angstrom": [[1.993, 1.491, 8.706], [4.124, 2.274, 7.309], [6.036, 7.74, 11.748], [9.264, 4.665, 5.784], [0.86, 7.532, 12.529], [5.684, 2.677, 5.277], [4.797, 9.75, 9.351], [0.841, 2.384, 12.263], [5.626, 3.056, 11.17], [8.797, 4.752, 7.339], [3.96, 10.475, 12.785], [0.482, 5.693, 9.487], [2.145, 7.383, 7.769], [10.11, 0.345, 8.461], [5.19, 4.123, 10.037], [3.919, 4.956, 14.016], [3.749, 3.572, 9.417], [0.971, 0.713, 7.698], [4.201, 2.12, 5.703], [4.209, 0.537, 5.341], [8.827, 8.846, 5.794], [2.338, 1.77, 11.796], [8.571, 0.451, 8.806], [0.707, 1.694, 6.416], [6.186, 9.282, 5.774], [2.077, 8.446, 6.536], [9.853, 7.606, 6.104], [4.667, 9.713, 6.162], [2.897, 0.272, 11.552], [7.933, 5.318, 14.057], [8.995, 3.732, 9.525], [6.46, 4.334, 8.977], [0.854, 7.152, 8.734], [9.048, 5.949, 13.059], [7.365, 2.613, 7.408], [4.874, 5.639, 10.575], [4.688, 10.034, 7.75], [4.806, 8.123, 9.498], [9.235, 5.357, 11.552], [1.084, 8.176, 9.934], [1.639, 9.774, 11.754], [10.065, 7.369, 7.73], [2.804, 2.816, 5.13], [7.881, 3.848, 8.326], [3.472, 10.359, 10.117], [3.486, 9.913, 14.352], [1.689, 9.894, 7.141], [1.978, 3.761, 7.407], [0.544, 3.541, 11.152], [2.216, 3.007, 16.092], [3.549, 8.567, 5.861], [7.71, 10.076, 7.797], [4.79, 7.227, 10.857], [10.086, 4.62, 10.39], [2.926, 2.761, 8.276], [8.186, 3.61, 5.111], [1.425, 3.113, 6.022], [5.97, 10.449, 10.172], [0.822, 2.564, 15.321], [10.383, 5.778, 13.983], [7.068, 8.165, 12.968], [8.251, 1.194, 10.097], [4.608, 9.231, 15.23], [1.767, 8.164, 11.401], [9.304, 6.249, 5.368], [7.235, 2.443, 5.786], [7.643, 9.903, 6.187], [7.726, 0.898, 5.495], [8.606, 7.532, 12.799], [1.281, 3.017, 13.735], [0.268, 4.088, 5.451], [0.856, 7.983, 5.553], [8.253, 4.918, 25.836], [2.15, 4.561, 18.45], [1.709, 3.165, 25.46], [6.848, 1.599, 21.465], [8.25, 1.418, 25.832], [0.237, 10.166, 24.075], [9.624, 8.415, 24.361], [4.212, 1.438, 22.134], [1.142, 6.295, 16.352], [0.235, 3.167, 24.073], [5.343, 8.411, 20.485], [9.11, 5.008, 18.285], [9.304, 4.918, 22.281], [2.96, 10.173, 23.877], [4.109, 8.412, 22.205], [1.709, 10.166, 25.462], [1.71, 6.664, 25.456], [6.96, 6.665, 25.464], [4.038, 3.029, 19.94], [3.126, 3.246, 21.768], [4.375, 8.418, 24.358], [2.719, 10.153, 21.721], [3.004, 8.418, 25.828], [7.88, 10.218, 21.744], [8.023, 6.672, 21.718], [9.329, 8.441, 22.205], [6.956, 3.165, 25.461], [4.117, 1.237, 18.098], [8.168, 3.201, 21.799], [4.331, 9.934, 17.138], [0.56, 1.417, 25.888], [7.088, 4.794, 21.065], [3.004, 4.915, 25.827], [9.623, 1.416, 24.361], [0.1, 1.26, 20.448], [5.812, 8.419, 25.889], [5.485, 3.165, 24.07], [6.963, 7.187, 19.808], [9.32, 1.356, 22.265], [0.461, 0.964, 15.241], [5.293, 1.359, 20.08], [2.962, 6.667, 23.872], [4.112, 6.784, 20.178], [5.488, 6.667, 24.074], [4.371, 1.415, 24.361], [0.562, 4.918, 25.886], [5.062, 8.44, 18.272], [8.211, 10.166, 23.877], [6.958, 10.166, 25.461], [9.621, 4.916, 24.361], [8.254, 8.416, 25.834], [3.585, 3.245, 17.796], [0.562, 8.413, 25.887], [2.81, 6.622, 21.719], [0.101, 8.405, 20.529], [7.508, 9.747, 12.923], [1.32, 10.044, 20.153], [1.696, 1.645, 21.614], [9.472, 6.676, 20.379], [8.21, 6.666, 23.878], [0.238, 6.665, 24.067], [5.811, 4.916, 25.885], [6.801, 8.439, 21.975], [1.742, 4.761, 21.526], [4.374, 4.916, 24.356], [5.809, 1.415, 25.887], [2.956, 3.161, 23.874], [3.002, 1.417, 25.836], [4.134, 4.946, 22.29], [8.207, 3.169, 23.877], [6.636, 10.055, 19.913], [5.49, 10.167, 24.068], [3.006, 6.782, 18.055], [7.307, 4.219, 16.514], [7.201, 1.956, 16.638], [5.796, 5.782, 15.402], [0.264, 4.86, 19.82], [9.967, 8.536, 18.431], [4.915, 3.062, 16.15], [0.518, 10.271, 17.361], [7.321, 6.803, 16.968], [6.308, 10.456, 16.937], [10.019, 3.359, 15.816], [6.529, 2.54, 18.72], [2.128, 6.526, 14.445], [3.224, 0.776, 15.177], [9.37, 5.501, 16.13], [8.775, 0.438, 17.343], [0.664, 1.641, 18.598], [9.257, 10.162, 20.287], [6.714, 1.173, 11.92], [1.513, 6.921, 19.904], [3.292, 7.559, 11.525], [7.698, 8.946, 18.052], [3.957, 2.72, 14.232], [2.492, 9.055, 17.419], [2.153, 8.984, 14.247], [4.744, 5.033, 17.796], [3.806, 6.771, 15.915], [9.918, 8.882, 15.504], [1.614, 8.357, 21.988], [4.124, 10.13, 20.284], [6.844, 5.06, 18.77], [6.107, 1.924, 13.88], [10.295, 9.66, 13.666], [9.461, 3.001, 20.292], [6.396, 7.557, 14.269], [10.23, 1.254, 12.482]]}, "structure_after_r2SCAN": {"cell_angstrom": [10.5, 10.5, 31.0], "elements": "O O O Si O O Si Si O O O O O O Si O O Si Si O O O Si O O Si Si Si Si O O O Si Si O O O O O O O O O Si O Si O O O O O O Si Si Si O Si O Si O Si O O Si O Si Si O O O O O O O Hf O O O Hf O O O Hf O O O O Hf Hf Hf O Hf Hf Hf O Hf Hf O Hf O Hf Hf O O O Hf Hf O O O O O Hf O O O Hf O O O Hf Hf O Hf O Hf Hf O O O O O O O O O Hf O O O O O O O Th O Th Th Th O O Th O O O O Th O Th O O O Th O O Th Th O O O O O O O Th O Th O O O", "tags": "001010111011001110000110000011110101011110001100110011000111111100001100212122211211121222112121112111212212211112122212222121111112221122221212111111111111111111111111111111111111", "positions_angstrom": [[1.993, 1.491, 8.706], [4.124, 2.274, 7.309], [5.952, 7.794, 11.734], [9.264, 4.665, 5.784], [0.766, 7.625, 12.426], [5.684, 2.677, 5.277], [4.854, 9.77, 9.349], [0.817, 2.423, 12.166], [5.579, 3.085, 11.158], [8.797, 4.752, 7.339], [3.962, 10.542, 12.726], [0.508, 5.7, 9.45], [2.145, 7.383, 7.769], [10.11, 0.345, 8.461], [5.178, 4.152, 10.024], [3.85, 4.987, 13.821], [3.746, 3.6, 9.389], [0.971, 0.713, 7.698], [4.201, 2.12, 5.703], [4.209, 0.537, 5.341], [8.827, 8.846, 5.794], [2.338, 1.832, 11.743], [8.568, 0.438, 8.829], [0.707, 1.694, 6.416], [6.186, 9.282, 5.774], [2.077, 8.446, 6.536], [9.853, 7.606, 6.104], [4.667, 9.713, 6.162], [2.918, 0.343, 11.493], [7.794, 5.336, 13.856], [9.028, 3.709, 9.471], [6.465, 4.347, 8.97], [0.854, 7.152, 8.734], [8.943, 5.967, 12.92], [7.365, 2.613, 7.408], [4.852, 5.672, 10.533], [4.688, 10.034, 7.75], [4.748, 8.146, 9.473], [9.166, 5.361, 11.42], [1.046, 8.235, 9.876], [1.655, 9.852, 11.616], [10.065, 7.369, 7.73], [2.804, 2.816, 5.13], [7.881, 3.848, 8.326], [3.584, 10.502, 10.084], [3.431, 9.955, 14.28], [1.689, 9.894, 7.141], [1.978, 3.761, 7.407], [0.586, 3.588, 11.056], [2.131, 3.089, 15.94], [3.549, 8.567, 5.861], [7.71, 10.076, 7.797], [4.737, 7.253, 10.829], [10.087, 4.632, 10.326], [2.926, 2.761, 8.276], [8.186, 3.61, 5.111], [1.425, 3.113, 6.022], [6.1, 10.388, 10.112], [0.728, 2.649, 15.202], [10.278, 5.807, 13.832], [7.043, 8.215, 12.906], [8.271, 1.258, 10.078], [4.558, 9.279, 15.136], [1.73, 8.232, 11.344], [9.304, 6.249, 5.368], [7.235, 2.443, 5.786], [7.643, 9.903, 6.187], [7.726, 0.898, 5.495], [8.537, 7.55, 12.628], [1.205, 3.098, 13.617], [0.268, 4.088, 5.451], [0.856, 7.983, 5.553], [8.177, 5.038, 25.641], [2.088, 4.67, 18.308], [1.633, 3.285, 25.265], [6.788, 1.72, 21.286], [8.175, 1.538, 25.637], [0.162, 10.286, 23.88], [9.548, 8.535, 24.166], [4.151, 1.556, 21.931], [1.036, 6.353, 16.195], [0.16, 3.287, 23.878], [5.27, 8.526, 20.314], [9.025, 5.104, 18.142], [9.251, 5.021, 22.086], [2.885, 10.293, 23.682], [4.032, 8.536, 22.014], [1.634, 10.286, 25.267], [1.634, 6.784, 25.261], [6.885, 6.786, 25.269], [3.992, 3.165, 19.767], [3.06, 3.373, 21.586], [4.3, 8.538, 24.163], [2.641, 10.271, 21.524], [2.928, 8.538, 25.633], [7.818, 10.329, 21.55], [7.945, 6.795, 21.54], [9.252, 8.575, 22.014], [6.881, 3.285, 25.266], [4.021, 1.361, 17.939], [8.104, 3.308, 21.626], [4.25, 10.056, 17.028], [0.485, 1.537, 25.693], [7.017, 4.908, 20.916], [2.928, 5.035, 25.631], [9.548, 1.536, 24.166], [0.026, 1.361, 20.264], [5.737, 8.54, 25.694], [5.41, 3.285, 23.875], [6.901, 7.299, 19.637], [9.257, 1.464, 22.071], [0.397, 1.043, 15.084], [5.226, 1.47, 19.938], [2.886, 6.788, 23.677], [4.047, 6.894, 19.998], [5.412, 6.788, 23.879], [4.295, 1.535, 24.166], [0.487, 5.039, 25.691], [4.992, 8.533, 18.104], [8.136, 10.286, 23.682], [6.883, 10.286, 25.265], [9.546, 5.036, 24.166], [8.178, 8.536, 25.639], [3.523, 3.374, 17.674], [0.487, 8.533, 25.692], [2.74, 6.736, 21.534], [0.027, 8.509, 20.352], [7.519, 9.789, 12.84], [1.241, 10.152, 19.961], [1.634, 1.765, 21.402], [9.408, 6.785, 20.223], [8.134, 6.786, 23.683], [0.162, 6.785, 23.872], [5.736, 5.036, 25.69], [6.724, 8.555, 21.806], [1.682, 4.878, 21.358], [4.299, 5.036, 24.161], [5.734, 1.535, 25.692], [2.881, 3.282, 23.678], [2.927, 1.538, 25.641], [4.076, 5.066, 22.096], [8.132, 3.29, 23.681], [6.551, 10.176, 19.747], [5.414, 10.287, 23.873], [2.927, 6.897, 17.897], [7.224, 4.334, 16.357], [7.13, 2.056, 16.47], [5.706, 5.842, 15.27], [0.178, 4.964, 19.682], [9.876, 8.613, 18.238], [4.822, 3.196, 15.975], [0.436, 10.343, 17.225], [7.28, 6.882, 16.815], [6.218, 10.572, 16.781], [9.913, 3.439, 15.66], [6.432, 2.679, 18.546], [2.039, 6.52, 14.291], [3.162, 0.828, 15.089], [9.281, 5.63, 16.027], [8.701, 0.494, 17.138], [0.576, 1.749, 18.407], [9.185, 10.268, 20.081], [6.716, 1.216, 11.908], [1.44, 7.018, 19.722], [3.227, 7.567, 11.475], [7.606, 9.027, 17.851], [3.865, 2.77, 14.11], [2.426, 9.15, 17.27], [2.104, 9.05, 14.098], [4.672, 5.177, 17.622], [3.69, 6.816, 15.715], [9.838, 8.913, 15.351], [1.535, 8.473, 21.802], [4.036, 10.241, 20.084], [6.744, 5.154, 18.649], [6.102, 1.944, 13.846], [10.227, 9.702, 13.545], [9.396, 3.104, 20.116], [6.425, 7.684, 14.252], [10.196, 1.301, 12.325]]}, "run_times": ["melt and quench of 2 cells with the learned potential PET-MAD, 64 runs (180 atoms): 2,198 to 5,347 s each on 4 vCPUs (AMD EPYC, Intel Xeon).", "r²SCAN relaxation, 127 runs (180 atoms): 214 to 1,680 s each on 16 vCPUs (AMD EPYC, Intel Xeon).", "HSE06 single point, 4 runs (180 atoms): 546 to 1,137 s each on 16 vCPUs (AMD EPYC, Intel Xeon)."]}